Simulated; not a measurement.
{"formula": "Ge3N4", "space_group": "P6_3/m", "property": "spin–orbit splittings at the band edges", "method": {"name": "r²SCAN with spin–orbit coupling", "program": "dft", "known_error": "In our tests on 11 semiconductors with no atom heavier than tellurium, r²SCAN's split-off energies were typically 5% under the measured ones (in Carrier and Wei, arXiv:cond-mat/0403409), while its gaps are usually too narrow, and its spin splittings have had only one test against measurement (Sakano et al., arXiv:1205.3005)."}, "notes": ["The bands, and so the gap, were made self-consistent with spin–orbit coupling, with no atom moved.", "The crystal has an inversion, which with time reversal keeps every level twofold, so no band's spins are split.", "The remaining notes are on the crystal's structure and ground state.", "The gap in r²SCAN is typically 20 to 30% too narrow, by our tests."], "structure": {"cell": {"a": 8.043, "c": 3.08}, "sites": [["Ge", "6h", 0.1713, 0.4063, 0.25], ["N", "2c", "1/3", "2/3", 0.25], ["N", "6h", 0.3306, 0.3028, 0.25]], "relaxed_in": "r²SCAN", "starting_structure": "a calculated one from the Materials Project"}, "values": {"r²SCAN_gap_without_the_coupling_eV": 2.67, "r²SCAN_gap_with_the_coupling_eV": 2.67, "valence_top_at": "Γ", "conduction_bottom_at": "Γ", "valence_spin_splitting_meV": 0, "valence_spin_splitting_coefficient_α_eV_Å": 0, "conduction_spin_splitting_meV": 0, "conduction_spin_splitting_coefficient_α_eV_Å": 0}, "ground_state": {"method": "r²SCAN", "program": "dft", "energy_above_hull_meV_per_atom": 0, "magnetic_order": "none"}, "notes_on_the_results": {"notes": ["Without the coupling, neither edge is a threefold level that lies clear of the other bands, so no split-off energy is given."]}, "run_times": {"this_property": ["r²SCAN+SOC single point with band energies (14 atoms, 72 k-points, with a search for the band edges): 44 s on 16 vCPUs (AMD EPYC)."]}}